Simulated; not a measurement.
{"formula": "BaCa3Ni", "space_group": "Pm-3m", "property": "orbital make-up of the electronic states", "method": {"name": "r²SCAN, with Löwdin's projections of the states", "program": "our DFT code", "known_error": "In our tests on 61 crystals, our DFT code and VASP agreed within 0.05 eV on a centre and 1 point on a share nine times in ten, but another choice of orbitals often changes a share by 10 to 60% of itself, and typically moves a centre by 0.1 eV, or by 0.3 for an early metal's d and 0.7 for a metal's p."}, "notes": ["Our DFT code projects the states on free atoms' orbitals, made orthogonal by Löwdin's method, and our own script averages over energy, so counts and shares are approximate.", "The remaining notes are on the crystal's structure and ground state.", "r²SCAN can give a metal moments that are too large, or that the real one lacks, and can choose the wrong order."], "caution": "Some of these results are doubtful; see the notes after them.", "values": {"filled_shells": null, "shares_at_the_fermi_level_percent": null}, "structure": {"cell": {"a": 5.72}, "sites": [["Ba", "1a", 0, 0, 0], ["Ca", "3c", 0, 0.5, 0.5], ["Ni", "1b", 0.5, 0.5, 0.5]], "relaxed_in": "r²SCAN", "starting_structure": "a calculated one from the Alexandria database"}, "ground_state": {"method": "r²SCAN", "program": "our DFT code", "energy_above_hull_meV_per_atom": 40, "magnetic_order": "ferromagnetic"}, "notes_on_the_results": {"notes": ["A run for this analysis departs from the ground state's: a moment differs by 0.36 μB. So one of the two isn't converged, or they are in different states. For that reason its figures, which follow, don't count as the crystal's values. Filled states per atom, of the shells that this analysis covers, with their centre, and in brackets their mean energies around the 10% and the 90% mark: Ba 5p, 6.0 electrons at −14.59 eV (−14.61 to −14.57); Ni 3d, 9.2 electrons at −1.40 eV (−1.54 to −1.22). Energies are from the Fermi level, and states are counted down to −12 eV, or −17 for Ba 5p. A shell may have gaps between its marks, and a little weight in a distant band can pull either one far out.", "A run for this analysis departs from the ground state's: a moment differs by 0.36 μB. So one of the two isn't converged, or they are in different states. For that reason its figures, which follow, don't count as the crystal's values. States at the Fermi level, per eV and per atom of each element: Ba 5d 1.020, Ca 3d 0.312 and Ni 3d 0.219. So the states there are 35% Ba 5d, 32% Ca 3d, 7% Ni 3d and 26% in other orbitals. The d shells of Ba and Ca are wide enough to take in part of their neighbours' states, so their shares can be too high. All the states, of both spins, per eV and atom: 0.585 at the Fermi level. Below it they average 0.832 over 0.3 eV and 1.779 over 1.5 eV, and above it 0.916 and 1.086. Within 1.5 eV of the Fermi level, and averaged over about 0.1 eV, that density is highest (7.80) at −1.40 eV, and stays above half of that from −1.53 to −1.27 eV, which reaches beyond those 1.5 eV. It is lowest (0.48) at −0.90 eV."]}, "run_times": {"this_property": ["Our DFT code, r²SCAN single point with density of states, 4 runs (5 atoms, 6×6×6 k-mesh, 12×12×12 k-mesh for the density of states, spin-polarised): 59 to 75 s each on 4 vCPUs (AMD EPYC), summing to 4.5 min.", "Our DFT code, r²SCAN single point with density of states, 4 runs (5 atoms, 10×10×10 k-mesh, 12×12×12 k-mesh for the density of states, spin-polarised): 33 to 42 s each on 16 vCPUs (AMD EPYC), summing to 2.5 min.", "Together these used 58 vCPU-minutes.", "Of these, the runs added for the analysis of the shells (methods run: r²SCAN) used 29 vCPU-minutes.", "Of these, the runs added for the analysis of the Fermi level (methods run: r²SCAN) used 29 vCPU-minutes.", "A calculation may also rest on runs that weren't added for it."]}}